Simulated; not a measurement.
{"formula": "Ba7Sr5W4N16", "space_group": "P2_1", "property": "electric field gradients and quadrupole couplings", "method": {"name": "r²SCAN", "program": "dft", "known_error": "In our tests on 74 crystals, 83 quadrupole couplings of various elements lay typically 10% from the measured ones, and within 25% four times in five, though small ones can be far off."}, "notes": ["The gradients are for atoms at rest. Vzz is the tensor's principal value of largest size. A coupling is the size of eQVzz/h, for the isotope's tabulated quadrupole moment Q (Stone, IAEA, INDC(NDS)-0833, 2021). A site's number counts its element's sites in the structure's order.", "Spin–orbit coupling is left out, which can move the gradients at and beside W. In our tests it moved some heavy elements' by next to nothing, and Bi's in Bi₂Se₃ by over half.", "We haven't compared a gradient at W1, W2, W3 and W4 with measurement, so the known error doesn't cover it.", "The remaining notes are on the crystal's structure and ground state.", "The gap in r²SCAN is typically 20 to 30% too narrow, by our tests."], "caution": "Some of these results are doubtful; see the notes after them.", "structure": {"cell": {"a": 10.042, "b": 10.64, "c": 12.041, "beta": 90.08}, "sites": [["Ba", "2a", 0.0512, 0, 0.3788], ["Ba", "2a", 0.0548, 0.5012, 0.1168], ["Ba", "2a", 0.1226, 0.8024, 0.6438], ["Ba", "2a", 0.3744, 0.7421, 0.3523], ["Ba", "2a", 0.3775, 0.2435, 0.1469], ["Ba", "2a", 0.4382, 0.0446, 0.8839], ["Ba", "2a", 0.4436, 0.5432, 0.6164], ["Sr", "2a", 0.1275, 0.3063, 0.8625], ["Sr", "2a", 0.2167, 0.3944, 0.3947], ["Sr", "2a", 0.2163, 0.8961, 0.1047], ["Sr", "2a", 0.2831, 0.6484, 0.897], ["Sr", "2a", 0.2839, 0.149, 0.6054], ["W", "2a", 0.0426, 0.6759, 0.3811], ["W", "2a", 0.0472, 0.1745, 0.112], ["W", "2a", 0.4497, 0.3679, 0.8842], ["W", "2a", 0.4531, 0.8677, 0.6158], ["N", "2a", 0.0501, 0.5409, 0.8268], ["N", "2a", 0.0564, 0.0471, 0.6845], ["N", "2a", 0.0679, 0.7782, 0.9695], ["N", "2a", 0.0717, 0.2781, 0.5355], ["N", "2a", 0.1211, 0.7777, 0.2727], ["N", "2a", 0.1253, 0.273, 0.223], ["N", "2a", 0.174, 0.6126, 0.4772], ["N", "2a", 0.1785, 0.1152, 0.0145], ["N", "2a", 0.3218, 0.4316, 0.9824], ["N", "2a", 0.3245, 0.9313, 0.5181], ["N", "2a", 0.364, 0.2672, 0.7789], ["N", "2a", 0.3713, 0.7649, 0.7219], ["N", "2a", 0.4302, 0.2661, 0.4658], ["N", "2a", 0.4326, 0.765, 0.0357], ["N", "2a", 0.4482, 0.4955, 0.316], ["N", "2a", 0.4506, 0.9955, 0.1832]], "relaxed_in": "r²SCAN", "starting_structure": "a guess, made by putting other elements into another crystal's structure, and relaxing or resizing it with learned potentials"}, "values": {"sites": {"Ba1": {"Vzz_1e21_V_per_m2": 7.98, "asymmetry": 0.77, "isotope": "137Ba", "quadrupole_coupling_size_MHz": 45.5, "highest_NQR_line_MHz": 24.9}, "Ba2": {"Vzz_1e21_V_per_m2": 8.35, "asymmetry": 0.3, "isotope": "137Ba", "quadrupole_coupling_size_MHz": 47.7, "highest_NQR_line_MHz": 24.2}, "Ba3": {"Vzz_1e21_V_per_m2": -13.1, "asymmetry": 0.58, "isotope": "137Ba", "quadrupole_coupling_size_MHz": 74.9, "highest_NQR_line_MHz": 39.5}, "Ba4": {"Vzz_1e21_V_per_m2": -11.3, "asymmetry": 0.5, "isotope": "137Ba", "quadrupole_coupling_size_MHz": 64.4, "highest_NQR_line_MHz": 33.5}, "Ba5": {"Vzz_1e21_V_per_m2": -12.7, "asymmetry": 0.37, "isotope": "137Ba", "quadrupole_coupling_size_MHz": 72.7, "highest_NQR_line_MHz": 37.2}, "Ba6": {"Vzz_1e21_V_per_m2": 7.14, "asymmetry": 0.14, "isotope": "137Ba", "quadrupole_coupling_size_MHz": 40.7, "highest_NQR_line_MHz": 20.4}, "Ba7": {"Vzz_1e21_V_per_m2": 7.98, "asymmetry": 0.61, "isotope": "137Ba", "quadrupole_coupling_size_MHz": 45.5, "highest_NQR_line_MHz": 24.1}, "Sr1": {"Vzz_1e21_V_per_m2": -6.66, "asymmetry": 0.73, "isotope": "87Sr", "quadrupole_coupling_size_MHz": 49.1, "highest_NQR_line_MHz": 7.82}, "Sr2": {"Vzz_1e21_V_per_m2": 5.67, "asymmetry": 0.69, "isotope": "87Sr", "quadrupole_coupling_size_MHz": 41.8, "highest_NQR_line_MHz": 6.69}, "Sr3": {"Vzz_1e21_V_per_m2": 5.62, "asymmetry": 0.85, "isotope": "87Sr", "quadrupole_coupling_size_MHz": 41.5, "highest_NQR_line_MHz": 6.49}, "Sr4": {"Vzz_1e21_V_per_m2": 5.61, "asymmetry": 0.72, "isotope": "87Sr", "quadrupole_coupling_size_MHz": 41.3, "highest_NQR_line_MHz": 6.59}, "Sr5": {"Vzz_1e21_V_per_m2": 6.11, "asymmetry": 0.39, "isotope": "87Sr", "quadrupole_coupling_size_MHz": 45.1, "highest_NQR_line_MHz": 7.42}, "W1": {"Vzz_1e21_V_per_m2": -5.69, "asymmetry": 0.54}, "W2": {"Vzz_1e21_V_per_m2": -5.16, "asymmetry": 0.55}, "W3": {"Vzz_1e21_V_per_m2": -7.11, "asymmetry": 0.32}, "W4": {"Vzz_1e21_V_per_m2": -6.4, "asymmetry": 0.59}, "N1": {"Vzz_1e21_V_per_m2": -2.41, "asymmetry": 0.66, "Vzz_axis": "towards a neighbouring W", "isotope": "14N", "quadrupole_coupling_size_MHz": 1.19, "highest_NQR_line_MHz": 1.09}, "N2": {"Vzz_1e21_V_per_m2": -2.58, "asymmetry": 0.74, "Vzz_axis": "towards a neighbouring W", "isotope": "14N", "quadrupole_coupling_size_MHz": 1.27, "highest_NQR_line_MHz": 1.19}, "N3": {"Vzz_1e21_V_per_m2": -2.42, "asymmetry": 0.44, "Vzz_axis": "towards a neighbouring W", "isotope": "14N", "quadrupole_coupling_size_MHz": 1.2, "highest_NQR_line_MHz": 1.03}, "N4": {"Vzz_1e21_V_per_m2": -2.34, "asymmetry": 0.66, "Vzz_axis": "towards a neighbouring W", "isotope": "14N", "quadrupole_coupling_size_MHz": 1.15, "highest_NQR_line_MHz": 1.05}, "N5": {"Vzz_1e21_V_per_m2": -2.23, "asymmetry": 0.48, "Vzz_axis": "towards a neighbouring W", "isotope": "14N", "quadrupole_coupling_size_MHz": 1.1, "highest_NQR_line_MHz": 0.962}, "N6": {"Vzz_1e21_V_per_m2": 1.95, "asymmetry": 0.98, "isotope": "14N", "quadrupole_coupling_size_MHz": 0.964, "highest_NQR_line_MHz": 0.959}, "N7": {"Vzz_1e21_V_per_m2": 1.44, "asymmetry": 0.89, "Vzz_axis": "at 83° to its shortest bond (to W)", "isotope": "14N", "quadrupole_coupling_size_MHz": 0.712, "highest_NQR_line_MHz": 0.692}, "N8": {"Vzz_1e21_V_per_m2": -1.39, "asymmetry": 0.94, "Vzz_axis": "at 12° to its shortest bond (to W)", "isotope": "14N", "quadrupole_coupling_size_MHz": 0.685, "highest_NQR_line_MHz": 0.675}, "N9": {"Vzz_1e21_V_per_m2": 1.47, "asymmetry": 0.93, "Vzz_axis": "at 88° to its shortest bond (to W)", "isotope": "14N", "quadrupole_coupling_size_MHz": 0.725, "highest_NQR_line_MHz": 0.713}, "N10": {"Vzz_1e21_V_per_m2": 1.37, "asymmetry": 0.96, "Vzz_axis": "at 86° to its shortest bond (to W)", "isotope": "14N", "quadrupole_coupling_size_MHz": 0.679, "highest_NQR_line_MHz": 0.671}, "N11": {"Vzz_1e21_V_per_m2": -2.11, "asymmetry": 0.8, "Vzz_axis": "towards a neighbouring W", "isotope": "14N", "quadrupole_coupling_size_MHz": 1.04, "highest_NQR_line_MHz": 0.991}, "N12": {"Vzz_1e21_V_per_m2": 1.88, "asymmetry": 0.95, "Vzz_axis": "at 86° to its shortest bond (to W)", "isotope": "14N", "quadrupole_coupling_size_MHz": 0.929, "highest_NQR_line_MHz": 0.917}, "N13": {"Vzz_1e21_V_per_m2": -2.39, "asymmetry": 0.61, "Vzz_axis": "towards a neighbouring W", "isotope": "14N", "quadrupole_coupling_size_MHz": 1.18, "highest_NQR_line_MHz": 1.07}, "N14": {"Vzz_1e21_V_per_m2": -2.31, "asymmetry": 0.63, "Vzz_axis": "towards a neighbouring W", "isotope": "14N", "quadrupole_coupling_size_MHz": 1.14, "highest_NQR_line_MHz": 1.04}, "N15": {"Vzz_1e21_V_per_m2": -2.6, "asymmetry": 0.62, "Vzz_axis": "towards a neighbouring W", "isotope": "14N", "quadrupole_coupling_size_MHz": 1.29, "highest_NQR_line_MHz": 1.16}, "N16": {"Vzz_1e21_V_per_m2": -2.58, "asymmetry": 0.69, "Vzz_axis": "towards a neighbouring W", "isotope": "14N", "quadrupole_coupling_size_MHz": 1.28, "highest_NQR_line_MHz": 1.18}}}, "ground_state": {"method": "r²SCAN", "program": "dft", "energy_above_hull_meV_per_atom": 0, "magnetic_order": "none"}, "notes_on_the_results": {"notes": ["By Löwdin's projections, N15's p orbital along the axis of Vzz holds 1.40 electrons, and the two across it 1.38 each on average; N16's p orbital along the axis of Vzz holds 1.40 electrons, and the two across it 1.38 each on average; N2's p orbital along the axis of Vzz holds 1.40 electrons, and the two across it 1.38 each on average. These counts move charge from anions to cations, so they compare only between sites with like neighbours, and to about 0.03 electron. In our tests an imbalance of under 0.2 electron followed the gradient poorly.", "Where the asymmetry is near 1, Vzz's sign and axis say little."]}, "run_times": {"this_property": ["r²SCAN single point with electric field gradients (64 atoms, 36 k-points): 3.5 min on 16 vCPUs (Intel Xeon).", "r²SCAN single point (64 atoms, 36 k-points): 3.5 min on 16 vCPUs (Intel Xeon).", "Together these used 1.8 vCPU-hours."]}}